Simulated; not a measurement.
{"material": "RhGe on β-Ga₂O₃(100)", "family": "contacts to zinc oxide and gallium oxide", "design": {"semiconductor": "beta-Ga2O3", "face": "(100)", "contact": "RhGe"}, "name": "RhGe on β-Ga₂O₃(100)", "semiconductor": "beta-Ga2O3", "semiconductor_face": "(100)", "contact": "RhGe", "contact_structure": "MnP type", "contact_space_group": "Pnma", "spin": "none, so any magnetic order is left out", "terminating_element": null, "segregated_element": null, "method": "Periodic cells of alternating semiconductor and contact, each with two interfaces and its own orientation of the contact, which takes the strain. The learned potential PET-MAD chose each cell's endings and arrangement. The DFT code then relaxed all but the semiconductor's middle in r²SCAN (PAW, 480 eV). A barrier joins r²SCAN's Fermi level to the bulk's HSE06 band edges through the electrostatic potential in that middle. It and the interface energy are means of the cell's two interfaces. The interface energy is against the bulk semiconductor and the strained contact, whose strain energy is the learned potential's, at the chemical potentials given, which are in the middle of any range that is left free, and against the pure element for any added atoms. That with no reservoir has each cell at the potentials that favour it least, of those that the two crystals allow. A relaxation has settled once its forces are under 0.12 eV/Å and the next step promises under 0.03 eV, or once they are under 0.35 eV/Å and two steps have gained under 0.03 eV.", "check_against_measurements": {"summary": "This method failed its comparison with measurements on such contacts. Against published electron barriers of 28 contacts on ZnO and β-Ga₂O₃, it was 0.57 eV off (root mean square), and 0.28 eV too low on average. The difference between two contacts was 0.75 eV off, which is worse than the 0.25 eV of predicting none, as it makes barriers vary with the metal far more than measured ones do. Compounds and interface energies are unchecked. That comparison came before the search was made to favour stoichiometric faces, and a rerun of most of its cases was still worse than predicting none. The calculated gaps of ZnO and β-Ga₂O₃ are only 2.50 and 4.19 eV, against a measured 3.35 (as quoted in Allen's thesis, University of Canterbury, 2008) and 4.88 (as quoted by Mock et al., Physical Review B 96, 245205, 2017), so hole barriers are probably too low. So these values are this method's, and aren't known to be a real contact's.", "properties": {}}, "notes": ["with one cell, the barrier is that of the arrangement found, and another search could give a different one", "every interface is clean and at 0 K; the search lets the outer 3 to 4 Å of each crystal mix, which for a reactive metal can take up most or all of the contact, as that may be only 11 Å thick", "the search is short and can miss the lowest arrangement, and the barriers have no image lowering or band bending", "the k-mesh is shifted to leave out the zone's centre, so states at a band's very edge aren't sampled; a negative barrier means that the Fermi level lies in the band, and its size is rough", "in choosing the cells, any more or less O than a stoichiometric face has was priced at whichever end of the semiconductor's range of chemical potentials favours it least"], "caution": "Some of these results are doubtful; see the notes after them.", "electron_barrier_eV": 0.5, "hole_barrier_eV": 3.69, "hse06_band_gap_eV": 4.19, "interface_energy_J_per_m2": 1.98, "interface_energy_with_no_reservoir_J_per_m2": 1.98, "values_are": "means over the cells", "cells_without_a_result": 0, "barrier_standard_error_eV": 0.27, "barrier_standard_error_is": "from the 0.27 eV by which such a contact's cells usually scatter", "chemical_potentials_against_the_elements_eV": {"Ga": -2.61, "O": -1.74, "Rh": -0.56, "Ge": -0.56}, "cells": [{"contact_face": "(010)", "contact_strains_percent": [2.7, -5.4], "area_angstrom2": 35.3, "formula": "Ga32Ge18O48Rh18", "electron_barrier_eV": 0.5, "hole_barrier_eV": 3.69, "interface_energy_J_per_m2": 1.98, "k_mesh": [6, 4, 1], "largest_force_eV_per_angstrom": 0.114, "relaxation_settled": true, "thickest_mixed_layer_angstrom": 0.0, "contact_atoms": 36, "contact_atoms_over_3.6_angstrom_from_the_semiconductors": 28, "structure_from_the_learned_potential": {"lattice_angstrom": [[0.0, 5.808, 0.0], [-6.077, 0.0, 0.0], [2.116, 0.779, 40.614]], "species": ["Rh", "Ge", "Rh", "Ge", "Ge", "Ge", "Rh", "Rh", "O", "O", "O", "O", "Ga", "Ga", "Ga", "Ga", "O", "O", "O", "O", "Ga", "Ga", "Ga", "Ga", "O", "O", "O", "O", "O", "O", "O", "O", "Ga", "Ga", "Ga", "Ga", "O", "O", "O", "O", "Ga", "Ga", "Ga", "Ga", "O", "O", "O", "O", "O", "O", "O", "O", "Ga", "Ga", "Ga", "Ga", "O", "O", "O", "O", "Ga", "Ga", "Ga", "Ga", "O", "O", "O", "O", "O", "O", "O", "O", "Ga", "Ga", "Ga", "Ga", "O", "O", "O", "O", "Ga", "Ga", "Ga", "O", "O", "O", "Ga", "O", "Ge", "Rh", "Rh", "Ge", "Rh", "Rh", "Ge", "Ge", "Rh", "Rh", "Ge", "Ge", "Ge", "Rh", "Rh", "Ge", "Rh", "Rh", "Ge", "Ge", "Ge", "Rh", "Rh", "Ge", "Rh", "Rh", "Ge", "Ge"], "cartesian_positions_angstrom": [[-4.02, 1.231, -15.163], [-2.265, 2.948, -15.139], [-4.646, 4.138, -15.134], [-0.332, 0.04, -15.126], [-5.517, 2.352, -13.696], [-3.141, 5.286, -13.688], [-1.548, 1.269, -13.402], [-1.046, 4.149, -13.386], [-1.554, 1.65, -11.038], [-4.549, 1.672, -11.028], [-4.532, 4.221, -10.992], [-1.516, 4.204, -10.988], [-6.059, 2.939, -10.79], [-3.058, 2.941, -10.729], [-4.552, 0.046, -10.076], [-1.521, 0.038, -10.065], [0.001, 0.066, -9.049], [-3.036, 0.062, -9.037], [-0.003, 2.905, -8.888], [-3.034, 2.903, -8.855], [-4.566, 2.941, -7.824], [-1.509, 2.941, -7.816], [0.001, 5.766, -7.052], [-3.038, 5.762, -7.051], [-4.56, 4.563, -7.009], [-1.515, 4.565, -7.005], [-1.514, 1.344, -6.896], [-4.56, 1.345, -6.899], [-3.038, 0.153, -5.072], [0.001, 0.154, -5.068], [-3.038, 2.77, -4.931], [0.0, 2.77, -4.931], [-1.519, 1.561, -4.864], [-4.557, 1.561, -4.864], [-3.038, 4.38, -4.054], [0.0, 4.38, -4.054], [-1.519, 4.423, -3.02], [-4.557, 4.423, -3.02], [-1.519, 1.426, -2.931], [-4.557, 1.426, -2.931], [0.0, 1.469, -1.897], [-3.038, 1.469, -1.897], [-1.519, 4.288, -1.087], [-4.557, 4.288, -1.087], [0.0, 3.079, -1.02], [-3.038, 3.079, -1.02], [0.0, 5.69, -0.913], [-3.038, 5.69, -0.913], [-1.519, 4.504, 0.913], [-4.557, 4.504, 0.913], [-1.519, 1.308, 1.02], [-4.557, 1.308, 1.02], [0.0, 0.099, 1.087], [-3.038, 0.099, 1.087], [-1.519, 2.918, 1.897], [-4.557, 2.918, 1.897], [0.0, 2.961, 2.931], [-3.038, 2.961, 2.931], [0.0, 5.772, 3.02], [-3.038, 5.772, 3.02], [-4.557, 0.006, 4.054], [-1.519, 0.006, 4.054], [0.0, 2.826, 4.864], [-3.038, 2.826, 4.864], [-4.557, 1.616, 4.931], [-1.519, 1.616, 4.931], [-4.563, 4.235, 5.066], [-1.513, 4.238, 5.079], [-3.054, 3.046, 6.882], [-6.061, 3.04, 6.911], [-3.053, 5.648, 7.009], [-6.063, 5.639, 7.05], [-1.524, 4.448, 7.043], [-4.553, 4.429, 7.047], [-3.08, 1.464, 7.832], [-6.046, 1.456, 7.871], [-1.543, 1.509, 8.839], [-4.543, 1.502, 8.976], [-1.54, 4.292, 8.995], [-4.518, 4.295, 9.048], [-0.005, 4.284, 10.0], [-3.01, 4.413, 10.077], [-1.52, 1.464, 10.699], [-0.078, 0.115, 10.838], [-3.005, 0.236, 10.988], [-0.06, 2.709, 10.99], [-4.626, 1.339, 10.93], [-2.857, 2.884, 11.193], [-3.308, 3.1, 13.186], [-5.45, 2.015, 13.279], [-4.918, 4.949, 13.31], [-0.946, 0.21, 13.582], [-1.923, 2.01, 14.876], [-2.516, 4.859, 14.903], [-0.158, 3.735, 14.959], [-4.219, 0.845, 14.982], [-5.557, 1.998, 16.713], [-4.959, 4.905, 16.725], [-1.182, 0.202, 16.716], [-3.256, 3.115, 16.706], [-4.211, 0.852, 18.458], [-1.927, 1.967, 18.436], [-2.508, 4.871, 18.447], [-0.225, 3.751, 18.459], [-5.549, 1.994, 20.188], [-4.963, 4.898, 20.187], [-1.181, 0.212, 20.196], [-3.253, 3.111, 20.194], [-4.218, 0.849, 21.932], [-1.918, 1.97, 21.95], [-2.516, 4.873, 21.941], [-0.216, 3.752, 21.932], [-5.539, 1.992, 23.688], [-4.972, 4.9, 23.686], [-1.177, 0.202, 23.663], [-3.265, 3.118, 23.66]]}, "structure_relaxed_in_r2scan": {"lattice_angstrom": [[0.0, 5.808, 0.0], [-6.077, 0.0, 0.0], [2.42, 0.627, 40.493]], "species": ["Rh", "Ge", "Rh", "Ge", "Ge", "Ge", "Rh", "Rh", "O", "O", "O", "O", "Ga", "Ga", "Ga", "Ga", "O", "O", "O", "O", "Ga", "Ga", "Ga", "Ga", "O", "O", "O", "O", "O", "O", "O", "O", "Ga", "Ga", "Ga", "Ga", "O", "O", "O", "O", "Ga", "Ga", "Ga", "Ga", "O", "O", "O", "O", "O", "O", "O", "O", "Ga", "Ga", "Ga", "Ga", "O", "O", "O", "O", "Ga", "Ga", "Ga", "Ga", "O", "O", "O", "O", "O", "O", "O", "O", "Ga", "Ga", "Ga", "Ga", "O", "O", "O", "O", "Ga", "Ga", "Ga", "O", "O", "O", "Ga", "O", "Ge", "Rh", "Rh", "Ge", "Rh", "Rh", "Ge", "Ge", "Rh", "Rh", "Ge", "Ge", "Ge", "Rh", "Rh", "Ge", "Rh", "Rh", "Ge", "Ge", "Ge", "Rh", "Rh", "Ge", "Rh", "Rh", "Ge", "Ge"], "cartesian_positions_angstrom": [[-4.312, 1.295, -15.225], [-2.578, 3.109, -15.2], [-4.865, 4.202, -15.23], [-0.513, 0.21, -15.174], [-5.698, 2.513, -13.64], [-3.412, 5.392, -13.676], [-1.828, 1.466, -13.528], [-1.275, 4.336, -13.573], [-1.524, 1.63, -11.015], [-4.499, 1.651, -10.946], [-4.503, 4.2, -10.944], [-1.491, 4.187, -10.953], [-6.029, 2.915, -10.809], [-3.013, 2.925, -10.722], [-4.526, 0.023, -10.045], [-1.502, 0.019, -10.058], [0.018, 0.047, -9.014], [-3.008, 0.038, -8.993], [0.018, 2.897, -8.875], [-3.008, 2.902, -8.828], [-4.546, 2.935, -7.831], [-1.483, 2.938, -7.816], [0.016, 5.757, -7.052], [-3.022, 5.748, -7.047], [-4.545, 4.548, -6.968], [-1.496, 4.55, -6.954], [-1.502, 1.338, -6.868], [-4.549, 1.339, -6.873], [-3.032, 0.16, -5.042], [0.01, 0.162, -5.038], [-3.038, 2.77, -4.931], [0.0, 2.77, -4.931], [-1.519, 1.561, -4.864], [-4.557, 1.561, -4.864], [-3.038, 4.38, -4.054], [0.0, 4.38, -4.054], [-1.519, 4.423, -3.02], [-4.557, 4.423, -3.02], [-1.519, 1.426, -2.931], [-4.557, 1.426, -2.931], [0.0, 1.469, -1.897], [-3.038, 1.469, -1.897], [-1.519, 4.288, -1.087], [-4.557, 4.288, -1.087], [0.0, 3.079, -1.02], [-3.038, 3.079, -1.02], [0.0, 5.69, -0.913], [-3.038, 5.69, -0.913], [-1.519, 4.504, 0.913], [-4.557, 4.504, 0.913], [-1.519, 1.308, 1.02], [-4.557, 1.308, 1.02], [0.0, 0.099, 1.087], [-3.038, 0.099, 1.087], [-1.519, 2.918, 1.897], [-4.557, 2.918, 1.897], [0.0, 2.961, 2.931], [-3.038, 2.961, 2.931], [0.0, 5.772, 3.02], [-3.038, 5.772, 3.02], [-4.557, 0.006, 4.054], [-1.519, 0.006, 4.054], [0.0, 2.826, 4.864], [-3.038, 2.826, 4.864], [-4.557, 1.616, 4.931], [-1.519, 1.616, 4.931], [-4.571, 4.227, 5.034], [-1.52, 4.23, 5.049], [-3.067, 3.047, 6.855], [-6.068, 3.042, 6.884], [-3.067, 5.653, 6.96], [-6.075, 5.646, 7.006], [-1.536, 4.453, 7.039], [-4.564, 4.432, 7.05], [-3.112, 1.458, 7.828], [-6.064, 1.454, 7.876], [-1.57, 1.515, 8.803], [-4.566, 1.491, 8.961], [-1.561, 4.303, 8.958], [-4.528, 4.309, 9.024], [-0.024, 4.278, 9.979], [-3.019, 4.43, 10.066], [-1.548, 1.486, 10.67], [-0.146, 0.109, 10.807], [-3.027, 0.266, 10.934], [-0.072, 2.696, 10.92], [-4.692, 1.307, 10.998], [-2.815, 2.939, 11.215], [-3.255, 3.074, 13.174], [-5.378, 1.991, 13.356], [-4.805, 4.996, 13.341], [-0.918, 0.184, 13.508], [-1.849, 1.952, 14.888], [-2.417, 4.788, 14.912], [-0.101, 3.741, 14.944], [-4.087, 0.85, 15.003], [-5.495, 2.015, 16.679], [-4.87, 4.922, 16.687], [-1.082, 0.181, 16.705], [-3.196, 3.077, 16.699], [-4.102, 0.882, 18.402], [-1.835, 1.96, 18.408], [-2.46, 4.858, 18.396], [-0.186, 3.777, 18.396], [-5.49, 2.01, 20.086], [-4.893, 4.918, 20.087], [-1.072, 0.179, 20.107], [-3.23, 3.082, 20.11], [-4.147, 0.882, 21.827], [-1.833, 1.964, 21.828], [-2.48, 4.867, 21.807], [-0.168, 3.775, 21.823], [-5.489, 2.007, 23.601], [-4.898, 4.917, 23.568], [-1.087, 0.178, 23.496], [-3.228, 3.092, 23.499]]}}], "notes_on_the_results": {"notes": ["the learned potential has this contact's own cell up to 4% from r²SCAN's, so its choice of cells, and the strain energy that the interface energy rests on, are less sure", "the valence edge is the highest level on the k-mesh, without spin–orbit coupling, so the gap and the hole barrier may be a little over this method's converged values"]}, "run_times": ["structure search with the learned potential PET-MAD (116 atoms): 478 s on 16 vCPUs (AMD EPYC).", "r²SCAN relaxation (116 atoms): 327 s on 16 vCPUs (Intel Xeon).", "r²SCAN single point (116 atoms): 483 s on 16 vCPUs (Intel Xeon)."]}